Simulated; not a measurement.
{"formula": "LaCuOS", "space_group": "P4/nmm", "property": "self-trapping of a carrier as a small polaron", "of": {"carrier": "hole"}, "method": {"name": "r²SCAN supercell at one k-point, searched from several distortions in PBEsol, with the carrier's self-interaction avoided by taking its energy from an orbital of the distorted, neutral cell and its forces from a run with a twentieth of it", "program": "VASP 6.6.1, with our DFT code for the permittivities", "known_error": "In 34 cases in oxides and halides, of which only three were free holes, it agreed with measurement on whether a carrier traps itself."}, "notes": ["A starting distortion around a single atom was calculated for Cu, S and O, and for no other element.", "The remaining notes are on the crystal's structure and ground state.", "r²SCAN puts Cu's and Ag's filled d levels too high, so such a compound's gap is typically 0.6 to 1.1 eV too narrow, and can close."], "values": {"trapping_energy_eV": 0.0}, "structure": {"origin_choice": 2, "cell": {"a": 3.98, "c": 8.536}, "sites": [["La", "2c", 0.25, 0.25, 0.3515], ["Cu", "2a", 0.75, 0.25, 0], ["O", "2b", 0.75, 0.25, 0.5], ["S", "2c", 0.25, 0.25, 0.8419]], "relaxed_in": "r²SCAN", "starting_structure": "a measured one from the Crystallography Open Database"}, "ground_state": {"method": "r²SCAN", "program": "our DFT code", "energy_above_hull_meV_per_atom": 0, "magnetic_order": "none"}, "notes_on_the_results": {"notes": ["The supercell has 64 atoms, and its images lie 11.3 Å apart. In that cell, at one mean-value k-point, away from Γ, VASP relaxed six starting distortions with PBEsol, in which none bound the hole, and then the likeliest of them with r²SCAN. In r²SCAN, at that k-point, the undistorted cell's highest filled orbital is 65% on Cu and 32% on S, counting only what lies within spheres about the atoms.", "No self-trapped hole was found. From the likeliest starting structure it spread too far to count as localised in both functionals, even when the forces that it exerts on the atoms were artificially increased. So the trapping energy is given as 0. A large polaron, wider than the cell, isn't ruled out."]}, "run_times": {"this_property": ["Our DFT code, r²SCAN single point (8 atoms, 64 k-points): 6 s on 4 vCPUs (AMD EPYC).", "Our DFT code, r²SCAN DFPT Γ-point phonons, permittivity and Born charges with their ground state (8 atoms, 100 k-points, further k-points of its own for the field's response): 33 s on 16 vCPUs (AMD EPYC)."]}}